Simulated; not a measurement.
{"formula": "CsTlBr4", "space_group": "P2_12_12_1", "property": "band gap", "method": {"name": "HSE06, without phonons or spin–orbit coupling, but for the values that name the coupling", "program": "dft", "known_error": "In our tests on 150 semiconductors to which it gave 1 to 4 eV, HSE06 missed the measured gap by 0.3 eV on average, and was up to about 1 eV too narrow in ionic ones."}, "notes": ["The change that spin–orbit coupling makes to the gap is from HSE06 made self-consistent with it.", "In our tests on 16 gaps under 4 eV, HSE06 with the coupling was 0.2 eV narrower than measured on average, and it can be 1 eV narrower in an ionic crystal."], "values": {"band_gap_eV": 2.87, "gap_type": "direct", "valence_top_at": "Γ", "conduction_bottom_at": "Γ", "least_direct_gap_eV": 2.87, "band_gap_with_spin_orbit_eV": 2.78, "least_direct_gap_with_spin_orbit_eV": 2.78}, "structure": {"cell": {"a": 6.71, "b": 7.519, "c": 17.479}, "sites": [["Cs", "4a", 0.0909, 0.0413, 0.3674], ["Tl", "4a", 0.0826, 0.033, 0.6308], ["Br", "4a", 0.042, 0.0371, 0.1575], ["Br", "4a", 0.0815, 0.3022, 0.9574], ["Br", "4a", 0.0808, 0.6046, 0.7382], ["Br", "4a", 0.0891, 0.3263, 0.5507]], "relaxed_in": "r²SCAN+rVV10", "starting_structure": "a calculated one from the Materials Project"}, "ground_state": {"method": "r²SCAN+rVV10", "program": "dft", "energy_above_hull_meV_per_atom": 4, "band_gap_eV": 2.13, "band_gap_with_spin_orbit_eV": 2.06, "magnetic_order": "none"}, "run_times": {"this_property": ["HSE06 single point with band energies (24 atoms, 12 k-points, bands at 6 k-points): 52 s on 32 vCPUs (AMD EPYC).", "HSE06 single point (24 atoms, 9 k-points): 21 s on 32 vCPUs (AMD EPYC).", "HSE06+SOC single point (24 atoms, 9 k-points): 1.9 min on 32 vCPUs (AMD EPYC).", "Together these used 1.7 vCPU-hours."]}}